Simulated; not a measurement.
{"formula": "LaYPd4Ga2", "space_group": "P-6m2", "property": "electric field gradients and quadrupole couplings", "method": {"name": "r²SCAN", "program": "our DFT code", "known_error": "In our tests on 74 crystals, 83 quadrupole couplings of various elements lay typically 10% from the measured ones, and within 25% four times in five, though small ones can be far off."}, "notes": ["The gradients are for atoms at rest. Vzz is the tensor's principal value of largest size. A coupling is the size of eQVzz/h, for the isotope's tabulated quadrupole moment Q (Stone, IAEA, INDC(NDS)-0833, 2021). A site's number counts its element's sites in the structure's order."], "caution": "Some of these results are doubtful; see the notes after them.", "values": {"sites": {"La": {"Vzz_1e21_V_per_m2": -11.9, "asymmetry": 0.0, "isotope": "139La", "quadrupole_coupling_size_MHz": 59.2, "highest_NQR_line_MHz": 12.7}, "Y": {"Vzz_1e21_V_per_m2": -4.15, "asymmetry": 0.0}, "Pd1": {"Vzz_1e21_V_per_m2": 1.77, "asymmetry": 0.0, "isotope": "105Pd", "quadrupole_coupling_size_MHz": 28.3, "highest_NQR_line_MHz": 8.48}, "Pd2": {"Vzz_1e21_V_per_m2": 7.53, "asymmetry": 0.0, "isotope": "105Pd", "quadrupole_coupling_size_MHz": 120, "highest_NQR_line_MHz": 36.0}, "Ga": {"Vzz_1e21_V_per_m2": 10.1, "asymmetry": 0.0, "Vzz_axis": "along c", "isotope": "69Ga", "quadrupole_coupling_size_MHz": 41.8, "highest_NQR_line_MHz": 20.9}}}, "structure": {"cell": {"a": 4.404, "c": 9.322}, "sites": [["La", "1a", 0, 0, 0], ["Y", "1d", "1/3", "2/3", 0.5], ["Pd", "2g", 0, 0, 0.3342], ["Pd", "2h", "1/3", "2/3", 0.1873], ["Ga", "2i", "2/3", "1/3", 0.2634]], "relaxed_in": "r²SCAN", "starting_structure": "a calculated one from the Open Quantum Materials Database"}, "ground_state": {"method": "r²SCAN", "program": "our DFT code", "energy_above_hull_meV_per_atom": 22, "magnetic_order": "none"}, "notes_on_the_results": {"notes": ["By Löwdin's projections, Ga's p orbital along the axis of Vzz holds 0.66 electrons, and the two across it 0.84 each on average. These counts move charge from anions to cations, so they compare only between sites with like neighbours, and to about 0.03 electron. In our tests an imbalance of under 0.2 electron followed the gradient poorly.", "The gradient at Pd1 and Pd2 is what is left of large parts that cancel. In our repeats of gradients over 0.3 × 10²¹ V/m² that passed our other checks, our DFT code's and VASP's sizes differed by over a quarter at 3 of 36 sites of Pd and 12 of 55 of Pt.", "At La, Y, Pd1 and Pd2, a coarser mesh of k-points may change the gradient by up to a quarter, or by 0.04 × 10²¹ V/m² where it is small.", "The remaining notes are on the crystal's structure and ground state.", "Another structure of this formula, one built by analogy with a form of CeYPd₄Ga₂, in space group Pmc2_1, lies 16 meV per atom below the crystal."]}, "run_times": {"this_property": ["Our DFT code, r²SCAN single point with electric field gradients (8 atoms, 3,249 k-points): 21 s on 16 vCPUs (AMD EPYC).", "Our DFT code, r²SCAN single point with electric field gradients (8 atoms, 1,575 k-points): 34 s on 4 vCPUs (AMD EPYC).", "Our DFT code, r²SCAN single point (8 atoms, 726 k-points): 31 s on 4 vCPUs (AMD EPYC).", "Together these used 9.9 vCPU-minutes."]}}